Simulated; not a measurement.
{"formula": "Mn2RuSi", "space_group": "F-43m", "property": "phonon-limited electrical resistivity", "method": {"name": "An attempt at harmonic phonons and their coupling to each spin's electrons by linear response in PBEsol, without spin–orbit coupling, and then at the Boltzmann equation with the spins held as they came out, whose result our own script scales to the converged plasma energies", "program": "dft"}, "notes": ["Magnons and disorder of the spins are left out. They add to the resistivity and mix the two spins' currents, the more so the nearer the ordering temperature is, which isn't calculated here.", "These numbers are for spins that are held in order, which can itself make directions differ. If the real crystal orders only below 300 K, or not at all, then at 300 K its current isn't polarised, and any disordered moments may scatter more than the phonons do.", "It's in PBEsol since we don't run r²SCAN's linear response on magnets.", "The remaining notes are on the crystal's structure and ground state.", "r²SCAN can give a metal moments that are too large, or that the real one lacks, and can choose the wrong order.", "r²SCAN's large moments on Mn made several metals' volumes over 5% too large in our tests."], "caution": "Some of these results are doubtful; see the notes after them.", "structure": {"cell": {"a": 5.879}, "sites": [["Mn", "4a", 0, 0, 0], ["Mn", "4c", 0.25, 0.25, 0.25], ["Ru", "4b", 0.5, 0.5, 0.5], ["Si", "4d", 0.75, 0.75, 0.75]], "relaxed_in": "r²SCAN", "starting_structure": "a calculated one from the Materials Project"}, "values": {"resistivity_300K_microohm_cm": null}, "ground_state": {"method": "r²SCAN", "program": "dft", "energy_above_hull_meV_per_atom": 58, "magnetic_order": "antiferromagnetic"}, "notes_on_the_results": {"notes": ["No value is given. PBEsol loses or turns 58% of its moments, so the response would be of another state than the ground state's. Either state may be the real one.", "It is a semimetal or a poor metal, with a plasma energy of 1.18 eV and 0.29 states per eV per atom in PBEsol for both spins together, whose few or slow carriers depend too much on the functional and the mesh. The run's numbers follow all the same. They may be far off.", "The DFT code relaxed the crystal again in PBEsol, starting from the ground state's magnetic order, where its volume is 8.7% smaller. The moments within its atoms' spheres are 62% below the ground state's. Linear response gave its harmonic phonons and their coupling to each spin's electrons, on a mesh that stands for a supercell 11 Å wide.", "With the spins held as they came out, the Boltzmann equation gives a perfect crystal 64.7 μΩ cm from phonons at 300 K, as the inverse of its mean conductivity. Its principal values are 62.6, 62.6 and 69.4. The mean free path, weighted by the current, comes out at 16.3 nm, far over the 4.51 that λ_tr and the carriers' speeds give, so it isn't among the values. A few carriers with next to nowhere to scatter to probably swamp its mean, and may make the resistivity too low.", "Carriers, in PBEsol: those of each spin have a plasma energy of 0.83 eV and 0.15 states per eV per atom, with λ = 0.16 and λ_tr = 0.15. λ_tr counts each collision by how much it turns the current.", "The two spins conduct alike along every direction, so the current isn't polarised.", "By Drude's formula, the resistivity is scaled from the plasma energies on the Fermi surface's mesh to the converged ones. On half as many points along each axis of that mesh, it differs by up to 16%. For a spin that carries much of the current, the density of states on the mesh for the Fermi surface is 8% above the converged one, so λ is probably about as much too high. The phonons' own mesh wasn't refined. At q = (0.25, 0.75, 0.25) and q = (0.25, −0.25, 0.25) in the reciprocal axes of the cell that is given, where a distortion would double the magnetic cell, the phonons are merely interpolated, so an instability there could be missed.", "The remaining notes are on the crystal's structure and ground state.", "In its magnetic order, a distortion strains the crystal by up to 0.6% and shifts atoms by up to 0.05 Å, which is averaged out in the structure that is given."], "on_the_method": {"known_error": "It leaves out magnons and disorder of the spins, and in our tests it gave 0.24 to 0.79 times the measured resistivities of seven magnets that are ordered at 300 K, and Fe's current a polarisation of 21%, against 77% measured in a film (arXiv:2412.20531). Those runs had passed the checks that this one failed."}}, "run_times": {"this_property": ["PBEsol single point, 2 runs (8 atoms, spin-polarised): 5 s (108 k-points) and 16 s (864 k-points) on 4 vCPUs (AMD EPYC).", "PBEsol relaxation (8 atoms, 392 k-points, spin-polarised, 6 steps): 8 s on 16 vCPUs (AMD EPYC).", "PBEsol DFPT electron–phonon coupling with its ground state and Boltzmann resistivity (8 atoms, 432 k-points, 16-point q-mesh, 8,192-point fine k- and q-mesh, spin-polarised): 35 min on 60 vCPUs (Intel Xeon).", "Together these used 35 vCPU-hours."]}}